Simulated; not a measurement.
{"formula": "Sr2In2O5", "space_group": "C2/m", "property": "point defect", "of": {"defect": "interstitial In"}, "method": {"name": "DD-RSH-CAM supercell at one k-point, with the atoms held where r²SCAN left them after a search in PBEsol, and corrected for its size", "program": "VASP 6.6.1, with our DFT code for the band gap and the permittivities, and pydefect 0.10.1 for the correction"}, "notes": ["Charges from +3 to +1 were calculated, in a supercell of 72 atoms whose images lie 10.6 Å apart. There, at one mean-value k-point, away from Γ, VASP relaxed eight defect structures with PBEsol, and then, with r²SCAN, the best at each charge that the defect held. A relaxation stops, often at its first step in the second functional, once it is predicted to gain under 4 meV more in the first or 8 meV in the second, and that gain is counted. One that runs out of steps may have up to 50 meV left. The size correction (after Kumagai and Oba) uses a static permittivity of 10.8 to 18.6 by axis.", "VASP then ran DD-RSH-CAM on four of the defect's structures and on the perfect cell, with the atoms held. Those are the states that were stable in r²SCAN or might become so, and the hybrid hasn't tested any other charge. The valence-band top is the perfect cell's highest level, moved by r²SCAN's step from its k-point to the true top, and the gap of 4.2 eV is DD-RSH-CAM's by our DFT code. DD-RSH-CAM's share of exact exchange falls from 100% at short range to 25% at long range, which is the inverse of the crystal's electronic permittivity, and is half way between at 0.3 Å.", "Only its likeliest places were calculated, so a lower one may have been missed. Only the nearest neighbours are listed, so longer bonds may be left out.", "The remaining notes are on the crystal's structure and ground state.", "The gap of an oxide of Zn, Cd, In or tetravalent Sn in r²SCAN is often half the real one."], "caution": "Some of these results are doubtful; see the notes after them.", "values": {"host_band_gap_eV": 4.17, "stable_charges": [3, 1, 0], "further_charges_may_be_stable": true, "transition_levels": [{"charges": "+3/+1", "above_valence_band_eV": 3.74, "below_conduction_band_eV": 0.44}, {"charges": "+1/0", "above_valence_band_eV": 4.15, "below_conduction_band_eV": 0.02, "kind": "shallow donor"}]}, "structure": {"cell": {"a": 11.621, "b": 4.124, "c": 6.694, "beta": 123.84}, "sites": [["Sr", "4i", 0.3756, 0, 0.7252], ["In", "4i", 0.1117, 0, 0.8079], ["O", "2a", 0, 0, 0], ["O", "4i", 0.122, 0, 0.4998], ["O", "4i", 0.3497, 0, 0.0836]], "relaxed_in": "r²SCAN", "starting_structure": "a calculated one from the Alexandria database"}, "ground_state": {"method": "r²SCAN", "program": "our DFT code", "energy_above_hull_meV_per_atom": 87, "magnetic_order": "none"}, "notes_on_the_results": {"notes": ["As the Fermi level rises through the gap, the defect's charge goes from +3 to +1, then 0. (+3/+1) lies 3.74 eV above the valence-band top and 0.44 eV below the conduction-band bottom. It takes more than one electron at once (negative U), and there the charge +2 lies 0.28 eV higher. (+1/0) is shallow: no supercell had that charge, and a hydrogen-like model with a calculated band mass of 0.3 free-electron masses binds it by roughly 0.022 eV. No negative state was found to be stable in the gap.", "Counting from the valence-band top, the study from r²SCAN's energies, in HSE06's gap of 3.0 eV, has (+3/+2) at 2.60 eV; (+2/+1) unsettled at 2.98 eV; (+1/0) shallow, about 0.022 eV from the conduction-band bottom by a hydrogen-like model. That puts (+3/+2) 0.43 eV below HSE06's conduction-band bottom. That study's energy at a charge of +2 isn't plain r²SCAN's, whose self-interaction tends to spread a carrier. The trapped electron's energy is taken from its orbital, as calculated in the same structure without that carrier. Not all of that study's levels are settled.", "At a charge of +3, it has 6 O at 2.20 Å. At a charge of +1, it has 6 O at 2.47 to 2.54 Å, 4 In at 2.85 Å and 2 Sr at 2.93 Å.", "With self-interaction taken out, the study in r²SCAN traps an electron 0.43 eV from the conduction-band bottom, at a charge of +2. Methods can differ by half an eV or more on such a carrier, even on one structure.", "No run was made at a charge of 0, so a deeper state there isn't ruled out. No run was made at a negative charge, since the search stops where PBEsol shows no level of the defect's own for more electrons, so such a state isn't ruled out.", "A shallow level's depth isn't the hybrid's own, since the model takes its mass and permittivity from the study in r²SCAN. In our tests on nine oxides of Zn, Cd or main-group metals, DD-RSH-CAM's gap was always wider than the measured one, by 0.7 eV on average. So this gap may be too wide, and levels may lie nearer one edge or both than is given.", "The remaining notes are on the crystal's structure and ground state.", "Another structure of this formula, a measured one (COD 2002271) in space group Ima2, lies 41 meV per atom below the crystal."], "on_the_method": {"known_error": "This sort of defect wasn't checked systematically, but donors' levels deeper than 0.1 eV were 0.4 eV from measured ones on average, and anion vacancies' 0.2 eV."}}, "run_times": {"this_property": ["Our DFT code, r²SCAN DFPT permittivity and Born charges with their ground state (9 atoms, 120 k-points, further k-points of its own for the field's response): 19 s on 16 vCPUs (AMD EPYC).", "Our DFT code, RPA@r²SCAN dielectric matrix at one q-point with its ground state (9 atoms, 4 k-points, 1,196 empty bands, 150 eV screening cutoff): 9 s on 16 vCPUs (AMD EPYC).", "Our DFT code, DD-RSH-CAM single point (9 atoms, 72 k-points): 21 s on 16 vCPUs (AMD EPYC).", "Our DFT code, DD-RSH-CAM's screened stand-in single point with band energies (9 atoms, 72 k-points, bands at 3 k-points): 42 s on 16 vCPUs (AMD EPYC).", "Our DFT code, r²SCAN single point (9 atoms, 72 k-points): 4 s on 4 vCPUs (AMD EPYC).", "Our DFT code, HSE06 single point with band energies (9 atoms, 72 k-points, bands at 3 k-points): 80 s on 16 vCPUs (Intel Xeon).", "Our DFT code, r²SCAN single point with band energies (9 atoms, 135 k-points, bands at 4 k-points): 4 s on 4 vCPUs (AMD EPYC).", "Our DFT code, r²SCAN DFPT Γ-point phonons, permittivity and Born charges with their ground state (9 atoms, 120 k-points, further k-points of its own for the field's response): 32 s on 16 vCPUs (AMD EPYC).", "pydefect, finite-size charge corrections, 19 runs: 2 to 3 s each on 4 vCPUs (AMD EPYC), summing to 44 s.", "Its runs, timed or not, include those on the perfect crystal, and the semilocal search for the defect's structures."]}}